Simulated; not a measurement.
{"series": "Displacing an atom A, bonded to 4 A, in crystals A of the diamond structure, with the kick's direction fixed (random direction 2, along [−1 0.19 0], 47° from pointing at a bonded neighbour)", "what_changes": "the crystal", "about": "These values are gathered from the members' own records, and the series may have further members that aren't given here. A pair of members is compared in the methods that have both. The methods disagree on it if two put it in opposite orders, each by more than any stated margin, and it's otherwise too close to tell if one is within that margin. Signs are counted likewise. A percentage is null where the mean size is within the margin. Agreement between methods doesn't show that they're right.", "quantities": [{"quantity": "the threshold displacement energy for any lasting damage, in eV", "methods_and_checks": [{"for": ["C in C", "Ge in Ge"], "about": "Molecular dynamics in r²SCAN, in VASP, from rest, in cells of about 140 to 200 atoms. The damage may be among any of the crystal's elements, and not only the struck one. In tetrahedral semiconductors this method passed its check against measurements. It sets r²SCAN's least threshold for a vacancy and an interstitial, over 10 to 16 directions, against one study's least threshold for each atom, as measured by irradiation with electrons: Si in Si, 10.4 against 12.9 eV (−19%, Loferski and Rappaport, Phys. Rev. 111, 432 (1958)); Ge in Ge, 9.52 against 14.5 eV (−34%, Loferski and Rappaport, Phys. Rev. 111, 432 (1958)); C in diamond, 31.1 against 35 eV (−11%, Phys. Rev. B 14, 3690 (1976)); C in SiC (3C), 18 against 21 eV (−14%, Limoge, C. R. Physique 9, 370 (2008)); As in GaAs, 10.4 against 10 eV (+4%, Barry et al., IEEE Trans. Nucl. Sci. 37, 1726 (1990)); P in InP, 10.4 against 8 eV (+30%, Massarani and Bourgoin, Phys. Rev. B 34, 2470 (1986)); Ga in GaN, 23.7 against 19 eV (+25%, IEEE Trans. Nucl. Sci. (2002)). The median error is 19%, against a pass mark of 25%. Of the 13 pairs whose measured values differ by a factor of 1.5 or more, 11 are in the right order, against a mark of 80%, and the error in their log ratios is 32% of those ratios' size, against a mark of 50%. Our rule for an empty site was changed after InP's first results had been seen. That is 7 of the 14 atoms that were planned, and the rest were left out for their cost and their little use in chips. Indium in InP wasn't among them, as its two measurements disagree (3 to 4 eV, and 6.7), but our 10.4 eV is at least 55% over both, and with 6.7 the pairs' order would just miss its mark. Our damage may be among any element and has to last only a picosecond or less, whereas a measurement is put down to one element, and sees only defects that last far longer."}, {"for": ["Si in Si"], "about": "Molecular dynamics in r²SCAN, in VASP, from rest, in cells of about 140 to 200 atoms. The damage may be among any of the crystal's elements, and not only the struck one. In this crystal it's read from the last, warm frame, with no relaxation, so the thresholds may be too low. In tetrahedral semiconductors this method passed its check against measurements. It sets r²SCAN's least threshold for a vacancy and an interstitial, over 10 to 16 directions, against one study's least threshold for each atom, as measured by irradiation with electrons: Si in Si, 10.4 against 12.9 eV (−19%, Loferski and Rappaport, Phys. Rev. 111, 432 (1958)); Ge in Ge, 9.52 against 14.5 eV (−34%, Loferski and Rappaport, Phys. Rev. 111, 432 (1958)); C in diamond, 31.1 against 35 eV (−11%, Phys. Rev. B 14, 3690 (1976)); C in SiC (3C), 18 against 21 eV (−14%, Limoge, C. R. Physique 9, 370 (2008)); As in GaAs, 10.4 against 10 eV (+4%, Barry et al., IEEE Trans. Nucl. Sci. 37, 1726 (1990)); P in InP, 10.4 against 8 eV (+30%, Massarani and Bourgoin, Phys. Rev. B 34, 2470 (1986)); Ga in GaN, 23.7 against 19 eV (+25%, IEEE Trans. Nucl. Sci. (2002)). The median error is 19%, against a pass mark of 25%. Of the 13 pairs whose measured values differ by a factor of 1.5 or more, 11 are in the right order, against a mark of 80%, and the error in their log ratios is 32% of those ratios' size, against a mark of 50%. Our rule for an empty site was changed after InP's first results had been seen. That is 7 of the 14 atoms that were planned, and the rest were left out for their cost and their little use in chips. Indium in InP wasn't among them, as its two measurements disagree (3 to 4 eV, and 6.7), but our 10.4 eV is at least 55% over both, and with 6.7 the pairs' order would just miss its mark. Our damage may be among any element and has to last only a picosecond or less, whereas a measurement is put down to one element, and sees only defects that last far longer."}], "members": [{"member": "C in C", "r²SCAN": 34.2}, {"member": "Ge in Ge", "r²SCAN": 19.7}, {"member": "Si in Si", "r²SCAN": 21.6}]}, {"quantity": "the threshold displacement energy for a vacancy and an interstitial, in eV", "methods_and_checks": [{"for": ["C in C", "Ge in Ge"], "about": "Molecular dynamics in r²SCAN, in VASP, from rest, in cells of about 140 to 200 atoms. The damage may be among any of the crystal's elements, and not only the struck one. In tetrahedral semiconductors this method passed its check against measurements. It sets r²SCAN's least threshold for a vacancy and an interstitial, over 10 to 16 directions, against one study's least threshold for each atom, as measured by irradiation with electrons: Si in Si, 10.4 against 12.9 eV (−19%, Loferski and Rappaport, Phys. Rev. 111, 432 (1958)); Ge in Ge, 9.52 against 14.5 eV (−34%, Loferski and Rappaport, Phys. Rev. 111, 432 (1958)); C in diamond, 31.1 against 35 eV (−11%, Phys. Rev. B 14, 3690 (1976)); C in SiC (3C), 18 against 21 eV (−14%, Limoge, C. R. Physique 9, 370 (2008)); As in GaAs, 10.4 against 10 eV (+4%, Barry et al., IEEE Trans. Nucl. Sci. 37, 1726 (1990)); P in InP, 10.4 against 8 eV (+30%, Massarani and Bourgoin, Phys. Rev. B 34, 2470 (1986)); Ga in GaN, 23.7 against 19 eV (+25%, IEEE Trans. Nucl. Sci. (2002)). The median error is 19%, against a pass mark of 25%. Of the 13 pairs whose measured values differ by a factor of 1.5 or more, 11 are in the right order, against a mark of 80%, and the error in their log ratios is 32% of those ratios' size, against a mark of 50%. Our rule for an empty site was changed after InP's first results had been seen. That is 7 of the 14 atoms that were planned, and the rest were left out for their cost and their little use in chips. Indium in InP wasn't among them, as its two measurements disagree (3 to 4 eV, and 6.7), but our 10.4 eV is at least 55% over both, and with 6.7 the pairs' order would just miss its mark. Our damage may be among any element and has to last only a picosecond or less, whereas a measurement is put down to one element, and sees only defects that last far longer."}, {"for": ["Si in Si"], "about": "Molecular dynamics in r²SCAN, in VASP, from rest, in cells of about 140 to 200 atoms. The damage may be among any of the crystal's elements, and not only the struck one. In this crystal it's read from the last, warm frame, with no relaxation, so the thresholds may be too low. In tetrahedral semiconductors this method passed its check against measurements. It sets r²SCAN's least threshold for a vacancy and an interstitial, over 10 to 16 directions, against one study's least threshold for each atom, as measured by irradiation with electrons: Si in Si, 10.4 against 12.9 eV (−19%, Loferski and Rappaport, Phys. Rev. 111, 432 (1958)); Ge in Ge, 9.52 against 14.5 eV (−34%, Loferski and Rappaport, Phys. Rev. 111, 432 (1958)); C in diamond, 31.1 against 35 eV (−11%, Phys. Rev. B 14, 3690 (1976)); C in SiC (3C), 18 against 21 eV (−14%, Limoge, C. R. Physique 9, 370 (2008)); As in GaAs, 10.4 against 10 eV (+4%, Barry et al., IEEE Trans. Nucl. Sci. 37, 1726 (1990)); P in InP, 10.4 against 8 eV (+30%, Massarani and Bourgoin, Phys. Rev. B 34, 2470 (1986)); Ga in GaN, 23.7 against 19 eV (+25%, IEEE Trans. Nucl. Sci. (2002)). The median error is 19%, against a pass mark of 25%. Of the 13 pairs whose measured values differ by a factor of 1.5 or more, 11 are in the right order, against a mark of 80%, and the error in their log ratios is 32% of those ratios' size, against a mark of 50%. Our rule for an empty site was changed after InP's first results had been seen. That is 7 of the 14 atoms that were planned, and the rest were left out for their cost and their little use in chips. Indium in InP wasn't among them, as its two measurements disagree (3 to 4 eV, and 6.7), but our 10.4 eV is at least 55% over both, and with 6.7 the pairs' order would just miss its mark. Our damage may be among any element and has to last only a picosecond or less, whereas a measurement is put down to one element, and sees only defects that last far longer."}], "members": [{"member": "C in C", "r²SCAN": 34.2}, {"member": "Ge in Ge", "r²SCAN": 19.7}, {"member": "Si in Si", "r²SCAN": 21.6}]}, {"quantity": "the energy stored in the relaxed damage that the weakest damaging kick leaves, in eV", "methods_and_checks": ["Single points in VASP, without spin, on the damage that r²SCAN's molecular dynamics left, relaxed in r²SCAN. The members' damage may be of different kinds. These energies haven't been checked against measurements."], "members": [{"member": "C in C", "r²SCAN": 18.77, "PBEsol": 17.88, "RPBE": 18.24, "HSE06": 19.54}, {"member": "Ge in Ge", "r²SCAN": 6.12, "PBEsol": 4.57, "RPBE": 4.58, "HSE06": 6.32}], "agreement": {"margin": 0.2, "all methods": {"on_each_member's_sign": {"agree": 2, "disagree": 0}, "on_each_pair's_order": {"agree": 1, "disagree": 0}}, "PBEsol against r²SCAN": {"on_each_member's_sign": {"agree": 2, "disagree": 0}, "on_each_pair's_order": {"agree": 1, "disagree": 0}, "mean_difference": -1.22, "mean_absolute_difference_as_percent_of_the_mean_size": 9.8, "mean_absolute_difference_in_changes_between_members_as_percent_of_their_mean_size": 5.2}, "RPBE against r²SCAN": {"on_each_member's_sign": {"agree": 2, "disagree": 0}, "on_each_pair's_order": {"agree": 1, "disagree": 0}, "mean_difference": -1.04, "mean_absolute_difference_as_percent_of_the_mean_size": 8.3, "mean_absolute_difference_in_changes_between_members_as_percent_of_their_mean_size": 8.0}, "HSE06 against r²SCAN": {"on_each_member's_sign": {"agree": 2, "disagree": 0}, "on_each_pair's_order": {"agree": 1, "disagree": 0}, "mean_difference": 0.485, "mean_absolute_difference_as_percent_of_the_mean_size": 3.9, "mean_absolute_difference_in_changes_between_members_as_percent_of_their_mean_size": 4.5}}}]}